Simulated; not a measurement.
{"formula": "Sc6MnSb2", "space_group": "P-62m", "property": "optical response and colour of a metal", "method": {"name": "r²SCAN", "program": "dft", "known_error": "In our tests on 21 metals, its reflectance near 633 nm missed the measured one by 4 percentage points in the median, but by 19 to 28 in copper, TiN and AuAl₂, and in an earlier test by 38 in VN."}, "notes": ["The spectrum is that of independent particles, without local fields or spin–orbit coupling. The free electrons' damping isn't calculated, but taken as 0.1 eV. The transitions between bands are smeared by 0.1 eV, and their lifetimes, which would smooth peaks and dips, are left out.", "A reflectance is a flat surface's at normal incidence, and the colour is that of its mirror reflection in daylight. They and ε are means over polarisations. The film is free-standing and has that mean ε, and the sunlight is AM1.5G. The sphere is far smaller than the wavelength, and a value for a range is a mean over photon energy. The dip is the lowest clear local minimum from 390 to 750 nm, and its place is only rough.", "These are the figures of the magnetic order that is given, and can change much with that order. The plasma energy and colour can be far off if the moments are false.", "The lowest plasmon is taken as the first energy at which ε₁ rises through zero with an ε₂ under 2, or under 5 if that zero is sharp. The strongest peak of energy loss can lie far higher. Over 8 eV ε₁ often grazes zero, so the plasmon can be many eV wide, and another zero could have counted. Its energy hasn't been tested against measurement.", "The remaining notes are on the crystal's structure and ground state.", "r²SCAN can give a metal moments that are too large, or that the real one lacks, and can choose the wrong order."], "values": {"unscreened_plasma_energy_of_free_electrons_eV": 1.63, "least_unscreened_plasma_energy_over_polarisations_eV": 1.34, "polarisation_of_plasmon_and_onset": "along c", "lowest_plasmon_eV": 14.71, "interband_onset_eV": null, "reflectance_percent": {"450 nm": 35, "550 nm": 41, "633 nm": 46, "650 nm": 46}, "permittivity_at_633_nm": {"ε1": 1.8, "ε2": 14}, "dip_in_reflectance": {"wavelength_nm": 480, "reflectance_percent": 34}, "interband_ε2": {"0.5 eV": 24, "0.75 eV": 25, "1 eV": 33, "1.25 eV": 32, "1.5 eV": 20, "2 eV": 14, "3 eV": 9.5, "5 eV": 7.6}, "colour_CIELAB": {"L*": 71, "a*": 2, "b*": 8, "C*": 9}, "sunlight_absorbed_by_an_opaque_piece_percent": 51, "daylight_through_a_10_nm_film_percent": 37, "width_of_hyperbolic_range_eV": 0.0, "absorption_of_a_small_sphere_in_water_um2_per_um3": {"400 to 700 nm": 17, "700 to 1350 nm": 5.8}, "mean_interband_ε2_from_800_to_2500_nm": 28}, "structure": {"cell": {"a": 7.59, "c": 4.122}, "sites": [["Sc", "3f", 0.4004, 0, 0], ["Sc", "3g", 0.7629, 0, 0.5], ["Mn", "1a", 0, 0, 0], ["Sb", "2d", "1/3", "2/3", 0.5]], "relaxed_in": "r²SCAN", "starting_structure": "a calculated one, made by putting other elements into a structure from the Materials Project or the Crystallography Open Database and relaxing it with the learned potential PET-OMat"}, "ground_state": {"method": "r²SCAN", "program": "dft", "energy_above_hull_meV_per_atom": 0, "magnetic_order": "ferrimagnetic"}, "notes_on_the_results": {"notes": ["The free electrons' plasma energy is 1.63 eV (1.3 across c and 2.1 along c). The plasmon is given for light polarised along c, where the crystal conducts best. That polarisation's ε₁ first rises through zero at 0.35 eV, but with an ε₂ of 21 that is too damped to count as a plasmon. The lowest zero that is sharp, or has little loss, is the plasmon at 14.71 eV.", "Up to 8 eV, the mean ε₂ of the transitions between bands has local peaks of 32 at 1.1 eV and 13 at 3.4 eV. For light polarised along c, the ε₂ of the transitions between bands is already over 1 at 0.3 eV, the lowest energy that is looked at, so no onset is given. A clear window, in which it stays under 1 just above the plasmon, is looked for only where the plasmon lies under 5 eV.", "At 633 nm, depending on the polarisation, it reflects 45% across c and 48% along c, a contrast of 3 points.", "Between 0.5 and 5 eV, a small sphere of it in water absorbs with its most prominent peak at 2.52 eV, where its cross-section for each volume is 21 μm² per μm³ and ε is 2.1 + 8.8i for the polarisation that absorbs most. By 5 eV that cross-section has risen further, to 61. The sphere's plasmon needs ε₁ near −3.5 and a small ε₂.", "From 1.31 eV to 1.80 eV, ε₁ is negative for one polarisation and positive for another, and that is the widest of several such stretches. But to count as hyperbolic it has to be larger in size than ε₂ in both, and no such range is 0.05 eV wide. Within that stretch it comes nearest at 1.54 eV, where ε is −5.5 + 18i across c and 5.3 + 18i along c."]}, "run_times": {"this_property": ["r²SCAN single point with independent-particle optics (9 atoms, 588 k-points, 93 empty bands, k·p interpolation between the k-points, spin-polarised): 71 min on 4 vCPUs (AMD EPYC)."]}}